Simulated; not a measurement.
{"series": "Loss of X from Ga(OMe)X2 as a radical, in the gas", "what_changes": "the ligand X", "about": "These values are gathered from the members' own records, and the series may have further members that aren't given here. A pair of members is compared in the methods that have both. The methods disagree on it if two put it in opposite orders, each by more than any stated margin, and it's otherwise too close to tell if one is within that margin. Signs are counted likewise. A percentage is null where the mean size is within the margin. Agreement between methods doesn't show that they're right.", "quantities": [{"quantity": "the reaction's enthalpy at 298 K, in kJ/mol", "methods_and_checks": ["Single points, in Gaussian bases, on PBE0-D3(BJ) structures, with shared vibrational and spin–orbit terms. CCSD(T) is in a triple-zeta basis, with MP2's correction to quadruple zeta. A member may never have been made. The check that follows covers only the members that are marked as within it. On 36 measured main-group bond enthalpies (nearly all to H, halogens or alkyls, and none of them to Ga or In), ωB97M-V is off by a mean of 10 kJ/mol (3.1%), and passes the marks that were set beforehand."], "members": [{"member": "GaH2(OMe) (X = H)", "ωB97M-V": 332.6, "PBE0-D3(BJ)": 318.5, "r²SCAN-D4": 320.6, "ωB97M(2)": 334.3, "CCSD(T)": 338.4}, {"member": "GaMe2(OMe) (X = Me)", "ωB97M-V": 314.5, "PBE0-D3(BJ)": 303.8, "r²SCAN-D4": 287.7, "ωB97M(2)": 318.0, "CCSD(T)": 317.2}, {"member": "GaCl2(OMe) (X = Cl)", "ωB97M-V": 409.3, "PBE0-D3(BJ)": 403.3, "r²SCAN-D4": 402.8, "ωB97M(2)": 412.2, "CCSD(T)": 412.6}], "agreement": {"margin": 4.0, "all methods": {"on_each_member's_sign": {"agree": 3, "disagree": 0}, "on_each_pair's_order": {"agree": 3, "disagree": 0}}, "PBE0-D3(BJ) against ωB97M-V": {"on_each_member's_sign": {"agree": 3, "disagree": 0}, "on_each_pair's_order": {"agree": 3, "disagree": 0}, "mean_difference": -10.3, "mean_absolute_difference_as_percent_of_the_mean_size": 2.9, "mean_absolute_difference_in_changes_between_members_as_percent_of_their_mean_size": 8.5}, "r²SCAN-D4 against ωB97M-V": {"on_each_member's_sign": {"agree": 3, "disagree": 0}, "on_each_pair's_order": {"agree": 3, "disagree": 0}, "mean_difference": -15.1, "mean_absolute_difference_as_percent_of_the_mean_size": 4.3, "mean_absolute_difference_in_changes_between_members_as_percent_of_their_mean_size": 21.4}, "ωB97M(2) against ωB97M-V": {"on_each_member's_sign": {"agree": 3, "disagree": 0}, "on_each_pair's_order": {"agree": 3, "disagree": 0}, "mean_difference": 2.7, "mean_absolute_difference_as_percent_of_the_mean_size": 0.8, "mean_absolute_difference_in_changes_between_members_as_percent_of_their_mean_size": 1.9}, "CCSD(T) against ωB97M-V": {"on_each_member's_sign": {"agree": 3, "disagree": 0}, "on_each_pair's_order": {"agree": 3, "disagree": 0}, "mean_difference": 3.93, "mean_absolute_difference_as_percent_of_the_mean_size": 1.1, "mean_absolute_difference_in_changes_between_members_as_percent_of_their_mean_size": 3.3}}}, {"quantity": "the length of the bond that breaks, in Å", "methods_and_checks": ["Relaxed in PBE0-D3(BJ), in the DFT code. On 33 measured gas-phase bond lengths, PBE0-D3(BJ) is off by a mean of 0.009 Å (0.5%), and passes the marks that were set beforehand."], "members": [{"member": "GaH2(OMe) (X = H)", "PBE0-D3(BJ)": 1.549}, {"member": "GaMe2(OMe) (X = Me)", "PBE0-D3(BJ)": 1.953}, {"member": "GaCl2(OMe) (X = Cl)", "PBE0-D3(BJ)": 2.115}]}]}